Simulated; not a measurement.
{"material": "Er₃Si₅ on Ga₂AsP(001)", "family": "semiconductors under one contact", "design": {"semiconductor": "Ga2AsP", "face": "(001)", "contact": "Er3Si5"}, "name": "Er₃Si₅ on Ga₂AsP(001)", "semiconductor": "Ga2AsP", "semiconductor_face": "(001)", "contact": "Er3Si5", "contact_structure": "AlB₂ type with ordered vacancies", "contact_space_group": "P-62m", "spin": "none, so any magnetic order is left out", "terminating_element": null, "segregated_element": null, "method": "Periodic cells of alternating semiconductor and contact, each with two interfaces and its own orientation of the contact, which takes the strain. The learned potential PET-MAD chose each cell's endings and arrangement. Our DFT code then relaxed all but the semiconductor's middle in r²SCAN (PAW, 480 eV). A barrier joins r²SCAN's Fermi level to the bulk's HSE06 band edges through the electrostatic potential in that middle, with spin–orbit coupling in the valence edge. It and the interface energy are means of the cell's two interfaces. The interface energy is against the bulk semiconductor and the strained contact, whose strain energy is the learned potential's, at the chemical potentials given, which are in the middle of any range that is left free, and against the pure element for any added atoms. That with no reservoir has each cell at the potentials that favour it least, of those that the two crystals allow with the difference between the two mixed elements held as given. A relaxation has settled once its forces are under 0.12 eV/Å and the next step promises under 0.03 eV, or once they are under 0.35 eV/Å and two steps have gained under 0.03 eV.", "check_against_measurements": {"summary": "The calculated electron barriers were compared with 84 published values, for cleanly laid metals and a few silicides on 16 semiconductors, and their difference between two semiconductors under one contact was 0.42 eV off (root mean square), or 0.38 eV without two partly finished cases. Diamond, SiC, GaN and ZnO were then set aside, as their barriers had been 0.6 to 1.2 eV off in separate checks of changing the contact, and on the other eleven it was 0.30 eV off, against 0.58 eV for predicting none, with barriers that were 0.16 eV too low on average, and nearly 0.4 eV on ZnS, ZnTe and CdTe. The difference between two contacts on one III–V crystal was worse than predicting none, and so was that between two nitrides or other such compounds on Si or Ge. On Ge, counting a later comparison, six of the seven contacts that were calculated under 0.35 eV measure 0.49 to 0.60. The ordered alloys, InAs, GaSb, AlSb, AlP, BP, BAs, BeTe, CdSe, the polar faces of CdS, compound contacts on any of these but Si and Ge, hole barriers, interface energies and the effect of changing the face are unchecked.", "properties": {"electron barrier": {"bar": "missed, with an error in a change of 0.42 eV, against a bar of 0.40 and 1.50 for predicting no change, once two partly finished cases are counted", "least_change_taken_as_resolved": "0.45 eV"}}, "failed": {"a barrier's change between two contacts on one III–V crystal": "an error in a change of 0.22 eV, against a bar of 0.40 and 0.17 for predicting no change", "a barrier's change between two nitrides or other such compounds on Si or Ge": "an error in a change of 0.36 eV, against a bar of 0.40 and 0.26 for predicting no change"}}, "known_limit": "Where our DFT code holds a lanthanide's 4f shell in the core, it uses pslibrary's PAW files with an added f projector. That projector was set by agreement with VASP, so a repeat in VASP isn't wholly independent.", "notes": ["arsenic's chemical potential is against its layers as r²SCAN relaxed them, which lie much further apart than in grey arsenic", "the 4f electrons of Er are held in the core, as for a trivalent atom", "every interface is clean and at 0 K; the search lets the outer 3 to 4 Å of each crystal mix, which for a reactive metal can take up most or all of the contact, as that may be only 11 Å thick", "the search is short and can miss the lowest arrangement, and the barriers have no image lowering or band bending", "the k-mesh is shifted to leave out the zone's centre, so states at a band's very edge aren't sampled; a negative barrier means that the Fermi level lies in the band, and its size is rough", "VASP supplied the band edges' small steps from the k-mesh to the true extrema, and the spin–orbit shift", "the learned potential was given Y in place of Er", "the two mixed elements' chemical potentials differ as the energies of formation of GaAs and GaP do, or as nearly as the contact allows", "Ga₂AsP is an ordered crystal, which stands for the alloy with equal parts"], "caution": "Some of these results are doubtful; see the notes after them.", "electron_barrier_eV": 0.67, "hole_barrier_eV": 1.14, "hse06_band_gap_eV": 1.81, "interface_energy_J_per_m2": 0.04, "interface_energy_with_no_reservoir_J_per_m2": 0.9, "values_are": "means over the cells", "cells_without_a_result": 0, "barrier_standard_error_eV": 0.2, "barrier_standard_error_is": "from the difference between a cell's two interfaces", "chemical_potentials_against_the_elements_eV": {"Ga": -0.44, "As": -0.44, "P": -0.59, "Er": -0.93, "Si": -0.56}, "cells": [{"contact_face": "(11-20)", "contact_strains_percent": [4.3, -4.5], "area_angstrom2": 92.7, "formula": "As29Er31Ga54P30Si38", "electron_barrier_eV": 0.63, "hole_barrier_eV": 1.18, "interface_energy_J_per_m2": -0.16, "rough_electron_barriers_at_the_semiconductors_upper_and_lower_faces_from_the_field_in_its_middle_eV": [0.99, 0.27], "k_mesh": [4, 2, 1], "largest_force_eV_per_angstrom": 0.088, "relaxation_settled": true, "thickest_mixed_layer_angstrom": 2.4, "contact_atoms": 69, "contact_atoms_over_3.6_angstrom_from_the_semiconductors": 49, "structure_from_the_learned_potential": {"lattice_angstrom": [[0.0, 7.861, 0.0], [-11.791, 0.0, 0.0], [-2.155, -0.762, 41.882]], "species": ["Si", "Si", "Si", "Si", "Si", "Si", "Si", "Si", "Er", "Er", "Er", "Er", "Er", "Er", "P", "P", "P", "P", "P", "P", "Ga", "Ga", "Ga", "Ga", "Ga", "Ga", "As", "As", "As", "As", "As", "As", "Ga", "Ga", "Ga", "Ga", "Ga", "Ga", "P", "P", "P", "P", "P", "P", "Ga", "Ga", "Ga", "Ga", "Ga", "Ga", "As", "As", "As", "As", "As", "As", "Ga", "Ga", "Ga", "Ga", "Ga", "Ga", "P", "P", "P", "P", "P", "P", "Ga", "Ga", "Ga", "Ga", "Ga", "Ga", "As", "As", "As", "As", "As", "As", "Ga", "Ga", "Ga", "Ga", "Ga", "Ga", "P", "P", "P", "P", "P", "P", "Ga", "Ga", "Ga", "Ga", "Ga", "Ga", "As", "As", "As", "As", "As", "As", "Ga", "Ga", "Ga", "Ga", "Ga", "Ga", "P", "P", "P", "P", "P", "P", "Er", "Ga", "Ga", "Ga", "Ga", "Ga", "Ga", "As", "As", "As", "As", "As", "Er", "Er", "Er", "Er", "Er", "Er", "Si", "Si", "Si", "Si", "Si", "Si", "Si", "Si", "Si", "Si", "Er", "Er", "Er", "Er", "Er", "Er", "Si", "Si", "Si", "Si", "Si", "Si", "Si", "Si", "Si", "Si", "Er", "Er", "Er", "Er", "Er", "Er", "Si", "Si", "Si", "Si", "Si", "Si", "Si", "Si", "Si", "Si", "Er", "Er", "Er", "Er", "Er", "Er"], "cartesian_positions_angstrom": [[-7.902, 3.93, -16.003], [-7.967, 7.86, -18.006], [-3.99, 3.929, -15.939], [-0.044, 7.86, -15.948], [-3.897, 7.86, -15.862], [-0.324, 3.93, -15.867], [-9.93, 3.929, -14.923], [-6.153, 7.86, -14.955], [-3.976, 1.984, -13.772], [-11.804, 5.932, -13.776], [-11.808, 1.929, -13.777], [-3.974, 5.876, -13.771], [-7.871, 5.827, -13.729], [-7.87, 2.03, -13.732], [-1.978, 3.93, -12.784], [-1.994, 7.86, -12.79], [-9.791, 7.86, -12.791], [-5.91, 3.928, -12.713], [-9.862, 3.93, -12.558], [-5.87, 7.86, -12.613], [-0.022, 7.86, -11.233], [-3.906, 3.929, -11.2], [-3.787, 7.861, -11.175], [-0.164, 3.929, -11.176], [-7.966, 7.858, -11.193], [-7.746, 3.929, -11.124], [-0.01, 1.952, -9.777], [-0.01, 5.907, -9.777], [-3.922, 5.89, -9.763], [-3.921, 1.969, -9.762], [-7.86, 1.946, -9.746], [-7.859, 5.91, -9.745], [-1.963, 1.96, -8.29], [-1.963, 5.899, -8.291], [-5.882, 1.954, -8.293], [-9.839, 1.968, -8.301], [-9.84, 5.89, -8.3], [-5.882, 5.903, -8.293], [-9.831, 7.859, -6.985], [-9.83, 3.928, -6.98], [-5.894, 7.859, -6.97], [-5.895, 3.928, -6.985], [-1.966, 7.859, -6.972], [-1.962, 3.929, -6.978], [-7.861, 7.862, -5.61], [-7.861, 3.931, -5.61], [-3.93, 7.862, -5.61], [-3.93, 3.931, -5.61], [0.0, 0.0, -5.61], [0.0, 3.931, -5.61], [-7.861, 1.965, -4.171], [-7.861, 5.896, -4.171], [-3.93, 1.965, -4.171], [-3.93, 5.896, -4.171], [-11.791, 1.965, -4.171], [-11.791, 5.896, -4.171], [-9.826, 1.965, -2.731], [-9.826, 5.896, -2.731], [-5.896, 1.965, -2.731], [-5.896, 5.896, -2.731], [-1.965, 1.965, -2.731], [-1.965, 5.896, -2.731], [-9.826, 7.862, -1.39], [-9.826, 3.931, -1.39], [-5.896, 7.862, -1.39], [-5.896, 3.931, -1.39], [-1.965, 7.862, -1.39], [-1.965, 3.931, -1.39], [-7.861, 7.862, -0.048], [-7.861, 3.931, -0.048], [-3.93, 7.862, -0.048], [-3.93, 3.931, -0.048], [0.0, 0.0, -0.048], [0.0, 3.931, -0.048], [-7.861, 1.965, 1.39], [-7.861, 5.896, 1.39], [-3.93, 1.965, 1.39], [-3.93, 5.896, 1.39], [-11.791, 1.965, 1.39], [-11.791, 5.896, 1.39], [-9.826, 1.965, 2.83], [-9.826, 5.896, 2.83], [-5.896, 1.965, 2.83], [-5.896, 5.896, 2.83], [-1.965, 1.965, 2.83], [-1.965, 5.896, 2.83], [-9.826, 7.862, 4.172], [-9.826, 3.931, 4.172], [-5.896, 7.862, 4.172], [-5.896, 3.931, 4.172], [-1.965, 7.862, 4.172], [-1.965, 3.931, 4.172], [-7.861, 7.862, 5.513], [-7.861, 3.931, 5.513], [-3.93, 7.862, 5.513], [-3.93, 3.931, 5.513], [0.0, 0.0, 5.513], [0.0, 3.931, 5.513], [-7.908, 1.963, 6.97], [-7.921, 5.894, 6.941], [-3.871, 1.964, 6.947], [-3.936, 5.876, 6.94], [-11.789, 1.986, 6.966], [-11.755, 5.902, 6.974], [-5.862, 1.89, 8.275], [-5.95, 5.795, 8.3], [-1.956, 5.871, 8.36], [-1.929, 1.986, 8.44], [-9.879, 1.997, 8.47], [-9.81, 6.0, 8.495], [-1.895, -0.027, 9.668], [-5.838, 7.704, 9.676], [-5.996, 3.844, 9.72], [-1.966, 3.96, 9.762], [-9.812, 4.041, 9.912], [-9.721, 0.101, 9.904], [-7.55, 1.702, 10.897], [-3.841, 7.827, 10.951], [-3.994, 3.877, 11.02], [0.001, 0.133, 11.072], [-0.07, 4.095, 11.249], [-7.859, 4.73, 11.265], [-6.827, 6.946, 12.004], [-4.34, 1.854, 12.346], [-4.252, 5.851, 12.404], [-0.23, 2.038, 12.563], [-0.14, 6.166, 12.732], [-8.08, 3.15, 13.34], [-10.06, 1.225, 14.412], [-2.339, 1.239, 14.393], [-10.045, 5.011, 14.465], [-6.192, 1.199, 14.414], [-6.163, 5.099, 14.48], [-2.285, 5.165, 14.463], [-8.167, 7.058, 15.434], [-4.24, 3.19, 15.518], [-0.304, 3.169, 15.496], [-4.234, 7.131, 15.505], [-10.295, 7.068, 16.549], [-9.994, 3.131, 16.646], [-2.167, 7.114, 16.666], [-6.302, 3.155, 16.727], [-6.208, 7.092, 16.791], [-2.269, 3.173, 16.798], [-4.233, 5.148, 17.816], [-4.238, 1.209, 17.815], [-0.322, 5.111, 17.884], [-0.314, 1.221, 17.853], [-8.148, 5.139, 17.883], [-8.145, 1.172, 17.879], [-10.126, 7.094, 18.929], [-10.129, 3.16, 18.996], [-5.939, 7.097, 19.166], [-5.977, 3.168, 19.123], [-2.488, 7.105, 19.095], [-2.535, 3.168, 19.161], [-8.113, 7.094, 20.127], [-8.103, 3.163, 20.172], [-0.354, 7.102, 20.109], [-0.368, 3.162, 20.154], [-10.128, 5.149, 21.274], [-10.125, 1.18, 21.276], [-6.232, 5.126, 21.345], [-6.232, 1.208, 21.346], [-2.238, 5.13, 21.328], [-2.239, 1.205, 21.33], [-4.239, 7.097, 22.224], [-4.229, 3.167, 22.239], [-0.265, 7.094, 22.456], [-0.142, 3.163, 22.525], [-8.196, 7.094, 22.492], [-8.326, 3.165, 22.544], [-2.313, 7.1, 23.623], [-2.277, 3.169, 23.608], [-6.162, 7.1, 23.653], [-6.165, 3.168, 23.611], [-4.223, 5.136, 24.693], [-4.223, 1.2, 24.693], [-0.327, 5.095, 24.715], [-0.326, 1.238, 24.713], [-8.112, 5.109, 24.768], [-8.113, 1.227, 24.766]]}, "structure_relaxed_in_r2scan": {"lattice_angstrom": [[0.0, 7.861, 0.0], [-11.791, 0.0, 0.0], [-2.136, -0.749, 41.667]], "species": ["Si", "Si", "Si", "Si", "Si", "Si", "Si", "Si", "Er", "Er", "Er", "Er", "Er", "Er", "P", "P", "P", "P", "P", "P", "Ga", "Ga", "Ga", "Ga", "Ga", "Ga", "As", "As", "As", "As", "As", "As", "Ga", "Ga", "Ga", "Ga", "Ga", "Ga", "P", "P", "P", "P", "P", "P", "Ga", "Ga", "Ga", "Ga", "Ga", "Ga", "As", "As", "As", "As", "As", "As", "Ga", "Ga", "Ga", "Ga", "Ga", "Ga", "P", "P", "P", "P", "P", "P", "Ga", "Ga", "Ga", "Ga", "Ga", "Ga", "As", "As", "As", "As", "As", "As", "Ga", "Ga", "Ga", "Ga", "Ga", "Ga", "P", "P", "P", "P", "P", "P", "Ga", "Ga", "Ga", "Ga", "Ga", "Ga", "As", "As", "As", "As", "As", "As", "Ga", "Ga", "Ga", "Ga", "Ga", "Ga", "P", "P", "P", "P", "P", "P", "Er", "Ga", "Ga", "Ga", "Ga", "Ga", "Ga", "As", "As", "As", "As", "As", "Er", "Er", "Er", "Er", "Er", "Er", "Si", "Si", "Si", "Si", "Si", "Si", "Si", "Si", "Si", "Si", "Er", "Er", "Er", "Er", "Er", "Er", "Si", "Si", "Si", "Si", "Si", "Si", "Si", "Si", "Si", "Si", "Er", "Er", "Er", "Er", "Er", "Er", "Si", "Si", "Si", "Si", "Si", "Si", "Si", "Si", "Si", "Si", "Er", "Er", "Er", "Er", "Er", "Er"], "cartesian_positions_angstrom": [[-7.879, 3.931, -16.008], [-7.992, 7.864, -17.873], [-3.992, 3.933, -15.825], [0.052, 7.864, -15.835], [-3.859, 7.86, -15.784], [-0.4, 3.932, -15.79], [-9.925, 3.932, -14.919], [-6.206, 7.862, -14.92], [-4.014, 1.962, -13.733], [-11.788, 5.908, -13.745], [-11.79, 1.957, -13.744], [-4.014, 5.902, -13.73], [-7.892, 5.816, -13.757], [-7.893, 2.046, -13.758], [-2.006, 3.932, -12.782], [-1.972, 7.863, -12.776], [-9.805, 7.861, -12.756], [-5.906, 3.931, -12.715], [-9.857, 3.931, -12.583], [-5.885, 7.862, -12.604], [-0.004, 7.862, -11.242], [-3.924, 3.93, -11.219], [-3.795, 7.862, -11.199], [-0.16, 3.932, -11.211], [-7.958, 7.861, -11.221], [-7.756, 3.931, -11.158], [-0.011, 1.961, -9.776], [-0.011, 5.902, -9.776], [-3.927, 5.893, -9.764], [-3.926, 1.969, -9.762], [-7.855, 1.951, -9.748], [-7.855, 5.911, -9.747], [-1.965, 1.964, -8.309], [-1.966, 5.898, -8.309], [-5.89, 1.953, -8.305], [-9.832, 1.974, -8.319], [-9.832, 5.888, -8.319], [-5.889, 5.909, -8.305], [-9.83, 7.862, -6.973], [-9.83, 3.931, -6.963], [-5.889, 7.862, -6.95], [-5.893, 3.931, -6.969], [-1.967, 7.862, -6.96], [-1.961, 3.932, -6.962], [-7.861, 7.862, -5.61], [-7.861, 3.931, -5.61], [-3.93, 7.862, -5.61], [-3.93, 3.931, -5.61], [0.0, 0.0, -5.61], [0.0, 3.931, -5.61], [-7.861, 1.965, -4.171], [-7.861, 5.896, -4.171], [-3.93, 1.965, -4.171], [-3.93, 5.896, -4.171], [-11.791, 1.965, -4.171], [-11.791, 5.896, -4.171], [-9.826, 1.965, -2.731], [-9.826, 5.896, -2.731], [-5.896, 1.965, -2.731], [-5.896, 5.896, -2.731], [-1.965, 1.965, -2.731], [-1.965, 5.896, -2.731], [-9.826, 7.862, -1.39], [-9.826, 3.931, -1.39], [-5.896, 7.862, -1.39], [-5.896, 3.931, -1.39], [-1.965, 7.862, -1.39], [-1.965, 3.931, -1.39], [-7.861, 7.862, -0.048], [-7.861, 3.931, -0.048], [-3.93, 7.862, -0.048], [-3.93, 3.931, -0.048], [0.0, 0.0, -0.048], [0.0, 3.931, -0.048], [-7.861, 1.965, 1.39], [-7.861, 5.896, 1.39], [-3.93, 1.965, 1.39], [-3.93, 5.896, 1.39], [-11.791, 1.965, 1.39], [-11.791, 5.896, 1.39], [-9.826, 1.965, 2.83], [-9.826, 5.896, 2.83], [-5.896, 1.965, 2.83], [-5.896, 5.896, 2.83], [-1.965, 1.965, 2.83], [-1.965, 5.896, 2.83], [-9.826, 7.862, 4.172], [-9.826, 3.931, 4.172], [-5.896, 7.862, 4.172], [-5.896, 3.931, 4.172], [-1.965, 7.862, 4.172], [-1.965, 3.931, 4.172], [-7.861, 7.862, 5.513], [-7.861, 3.931, 5.513], [-3.93, 7.862, 5.513], [-3.93, 3.931, 5.513], [0.0, 0.0, 5.513], [0.0, 3.931, 5.513], [-7.914, 1.96, 6.951], [-7.924, 5.89, 6.938], [-3.885, 1.96, 6.955], [-3.941, 5.87, 6.947], [-11.787, 1.98, 6.967], [-11.762, 5.898, 6.974], [-5.89, 1.869, 8.296], [-5.959, 5.785, 8.329], [-1.962, 5.84, 8.388], [-1.934, 1.955, 8.456], [-9.867, 2.011, 8.49], [-9.814, 5.999, 8.512], [-1.894, -0.066, 9.693], [-5.833, 7.718, 9.667], [-6.019, 3.816, 9.729], [-1.966, 3.915, 9.785], [-9.819, 4.032, 9.905], [-9.711, 0.1, 9.9], [-7.522, 1.643, 10.998], [-3.849, 7.776, 10.98], [-4.015, 3.817, 11.024], [0.017, 0.054, 11.106], [-0.058, 4.023, 11.294], [-7.866, 4.7, 11.298], [-6.784, 6.898, 12.056], [-4.332, 1.808, 12.385], [-4.286, 5.794, 12.413], [-0.223, 1.941, 12.578], [-0.145, 6.063, 12.726], [-8.071, 3.172, 13.379], [-10.086, 1.299, 14.532], [-2.343, 1.327, 14.461], [-10.039, 5.044, 14.541], [-6.182, 1.222, 14.491], [-6.158, 5.105, 14.563], [-2.307, 5.197, 14.52], [-8.159, 7.091, 15.416], [-4.244, 3.232, 15.58], [-0.304, 3.218, 15.535], [-4.219, 7.175, 15.552], [-10.33, 7.106, 16.568], [-9.949, 3.17, 16.674], [-2.117, 7.15, 16.668], [-6.316, 3.175, 16.771], [-6.21, 7.113, 16.791], [-2.27, 3.213, 16.834], [-4.224, 5.186, 17.795], [-4.224, 1.225, 17.785], [-0.312, 5.136, 17.888], [-0.315, 1.268, 17.867], [-8.144, 5.185, 17.897], [-8.156, 1.179, 17.876], [-10.133, 7.119, 18.916], [-10.114, 3.19, 18.988], [-5.921, 7.123, 19.147], [-5.893, 3.19, 19.14], [-2.502, 7.133, 19.068], [-2.615, 3.198, 19.195], [-8.105, 7.115, 20.089], [-8.064, 3.176, 20.11], [-0.369, 7.122, 20.065], [-0.393, 3.186, 20.103], [-10.122, 5.179, 21.24], [-10.123, 1.189, 21.237], [-6.25, 5.157, 21.313], [-6.25, 1.216, 21.315], [-2.211, 5.17, 21.29], [-2.209, 1.21, 21.292], [-4.215, 7.118, 22.154], [-4.222, 3.186, 22.077], [-0.267, 7.115, 22.394], [-0.148, 3.186, 22.443], [-8.188, 7.115, 22.428], [-8.284, 3.183, 22.456], [-2.295, 7.115, 23.534], [-2.302, 3.184, 23.527], [-6.133, 7.112, 23.554], [-6.132, 3.183, 23.527], [-4.211, 5.16, 24.541], [-4.211, 1.206, 24.544], [-0.322, 5.104, 24.594], [-0.322, 1.263, 24.593], [-8.09, 5.141, 24.634], [-8.088, 1.224, 24.635]]}}, {"contact_face": "(11-20)", "contact_strains_percent": [4.3, -4.5], "area_angstrom2": 92.7, "formula": "As30Er31Ga54P31Si40", "electron_barrier_eV": 0.73, "hole_barrier_eV": 1.07, "interface_energy_J_per_m2": -0.05, "rough_electron_barriers_at_the_semiconductors_upper_and_lower_faces_from_the_field_in_its_middle_eV": [1.05, 0.41], "k_mesh": [4, 2, 1], "largest_force_eV_per_angstrom": 0.036, "relaxation_settled": true, "thickest_mixed_layer_angstrom": 4.5, "contact_atoms": 71, "contact_atoms_over_3.6_angstrom_from_the_semiconductors": 45, "structure_from_the_learned_potential": {"lattice_angstrom": [[7.861, 0.0, 0.0], [0.0, 11.792, 0.0], [-1.919, 3.848, 42.202]], "species": ["Si", "Si", "Si", "Si", "Si", "Si", "Si", "Si", "Si", "Si", "Er", "Er", "Er", "Er", "Er", "Er", "P", "P", "P", "P", "P", "P", "Ga", "Ga", "Ga", "Ga", "Ga", "Ga", "As", "As", "As", "As", "As", "As", "Ga", "Ga", "Ga", "Ga", "Ga", "Ga", "P", "P", "P", "P", "P", "P", "Ga", "Ga", "Ga", "Ga", "Ga", "Ga", "As", "As", "As", "As", "As", "As", "Ga", "Ga", "Ga", "Ga", "Ga", "Ga", "P", "P", "P", "P", "P", "P", "Ga", "Ga", "Ga", "Ga", "Ga", "Ga", "As", "As", "As", "As", "As", "As", "Ga", "Ga", "Ga", "Ga", "Ga", "Ga", "P", "P", "P", "P", "P", "P", "Ga", "Ga", "Ga", "Ga", "Ga", "Ga", "As", "As", "As", "As", "As", "As", "Ga", "Ga", "Ga", "Ga", "Ga", "Ga", "P", "P", "P", "P", "P", "P", "Ga", "Er", "Ga", "Ga", "Ga", "Ga", "Ga", "As", "As", "As", "As", "As", "As", "Er", "Er", "Er", "Er", "Er", "Er", "Si", "Si", "P", "Si", "Si", "Si", "Si", "Si", "Si", "Si", "Si", "Er", "Er", "Er", "Er", "Er", "Er", "Si", "Si", "Si", "Si", "Si", "Si", "Si", "Si", "Si", "Si", "Er", "Er", "Er", "Er", "Er", "Er", "Si", "Si", "Si", "Si", "Si", "Si", "Si", "Si", "Si", "Si", "Er", "Er", "Er", "Er", "Er", "Er"], "cartesian_positions_angstrom": [[1.966, 9.822, -16.373], [5.896, 9.821, -16.358], [1.966, 2.191, -16.018], [1.968, 5.668, -16.032], [5.898, 5.674, -16.035], [5.897, 2.181, -16.027], [1.969, 0.009, -15.051], [5.899, 0.01, -15.046], [1.967, 7.841, -15.056], [5.897, 7.84, -15.048], [3.93, 9.822, -13.993], [0.004, 9.822, -13.993], [3.933, 5.898, -13.861], [0.002, 5.898, -13.86], [0.0, 1.961, -13.854], [3.933, 1.961, -13.854], [1.966, 3.93, -12.805], [5.897, 3.931, -12.806], [5.898, 11.767, -12.653], [1.967, 11.768, -12.657], [5.899, 7.887, -12.65], [1.969, 7.886, -12.653], [3.93, 3.931, -11.261], [0.0, 3.931, -11.261], [0.006, 7.873, -11.152], [3.934, 11.774, -11.155], [0.004, 11.774, -11.155], [3.934, 7.873, -11.152], [-0.0, 5.87, -9.783], [3.93, 1.987, -9.787], [3.93, 5.87, -9.783], [-0.001, 1.987, -9.787], [-0.001, 9.824, -9.726], [3.928, 9.824, -9.726], [5.895, 5.885, -8.311], [1.965, 5.885, -8.312], [5.895, 1.973, -8.314], [1.964, 1.974, -8.314], [1.963, 9.826, -8.267], [5.894, 9.826, -8.268], [5.895, 0.011, -6.975], [5.895, 3.928, -6.977], [5.895, 7.847, -6.975], [1.965, 11.803, -6.975], [1.965, 3.928, -6.977], [1.965, 7.847, -6.975], [0.0, 0.0, -5.61], [0.0, 3.931, -5.61], [0.0, 7.862, -5.61], [3.93, 11.792, -5.61], [3.93, 3.931, -5.61], [3.93, 7.862, -5.61], [0.0, 1.965, -4.171], [0.0, 5.896, -4.171], [0.0, 9.827, -4.171], [3.93, 1.965, -4.171], [3.93, 5.896, -4.171], [3.93, 9.827, -4.171], [5.896, 1.965, -2.731], [5.896, 5.896, -2.731], [5.896, 9.827, -2.731], [1.965, 1.965, -2.731], [1.965, 5.896, -2.731], [1.965, 9.827, -2.731], [5.896, 0.0, -1.39], [5.896, 3.931, -1.39], [5.896, 7.862, -1.39], [1.965, 11.792, -1.39], [1.965, 3.931, -1.39], [1.965, 7.862, -1.39], [0.0, 0.0, -0.048], [0.0, 3.931, -0.048], [0.0, 7.862, -0.048], [3.93, 11.792, -0.048], [3.93, 3.931, -0.048], [3.93, 7.862, -0.048], [0.0, 1.965, 1.39], [0.0, 5.896, 1.39], [0.0, 9.827, 1.39], [3.93, 1.965, 1.39], [3.93, 5.896, 1.39], [3.93, 9.827, 1.39], [5.896, 1.965, 2.83], [5.896, 5.896, 2.83], [5.896, 9.827, 2.83], [1.965, 1.965, 2.83], [1.965, 5.896, 2.83], [1.965, 9.827, 2.83], [5.896, 0.0, 4.172], [5.896, 3.931, 4.172], [5.896, 7.862, 4.172], [1.965, 11.792, 4.172], [1.965, 3.931, 4.172], [1.965, 7.862, 4.172], [0.0, 0.0, 5.513], [0.0, 3.931, 5.513], [0.0, 7.862, 5.513], [3.93, 11.792, 5.513], [3.93, 3.931, 5.513], [3.93, 7.862, 5.513], [0.0, 1.971, 6.988], [-0.02, 5.902, 6.919], [-0.018, 9.818, 6.933], [3.934, 1.968, 6.949], [3.944, 5.899, 6.955], [3.947, 9.813, 6.965], [1.921, 5.795, 8.323], [1.938, 9.888, 8.346], [5.94, 5.814, 8.398], [5.926, 9.846, 8.427], [2.0, 1.989, 8.42], [5.865, 1.992, 8.431], [1.978, 7.822, 9.628], [2.0, 0.002, 9.753], [5.877, 0.003, 9.77], [2.025, 3.948, 9.777], [5.826, 3.94, 9.818], [5.917, 7.789, 9.825], [3.911, 8.785, 10.637], [3.898, 5.592, 11.009], [0.008, 3.875, 10.974], [0.014, 0.033, 11.043], [3.938, 11.224, 11.083], [1.279, 7.849, 11.855], [6.424, 7.792, 12.189], [0.041, 1.973, 12.498], [0.095, 5.771, 12.566], [0.029, 9.866, 12.581], [3.677, 7.785, 12.958], [3.997, 3.888, 13.445], [3.968, 11.684, 13.517], [5.895, 1.87, 14.516], [2.054, 1.879, 14.519], [5.838, 9.698, 14.636], [2.097, 9.716, 14.644], [5.908, 5.893, 14.677], [2.054, 5.866, 14.712], [0.04, 11.696, 15.577], [0.05, 7.804, 15.645], [0.036, 3.879, 15.613], [3.99, 7.765, 15.868], [3.975, 3.859, 15.847], [3.981, 1.686, 16.787], [0.045, 1.891, 16.852], [3.977, 9.856, 16.97], [0.04, 9.763, 16.946], [0.043, 5.832, 16.96], [3.989, 5.807, 17.122], [5.954, 7.8, 18.069], [2.012, 7.796, 18.052], [5.964, 11.697, 18.09], [1.99, 11.697, 18.088], [5.966, 3.854, 18.091], [1.99, 3.858, 18.089], [0.048, 1.878, 19.192], [3.975, 1.91, 19.158], [0.05, 6.02, 19.345], [3.978, 6.148, 19.486], [0.052, 9.538, 19.34], [3.978, 9.541, 19.356], [0.048, 3.888, 20.393], [3.977, 3.922, 20.38], [0.049, 11.656, 20.398], [3.978, 11.676, 20.377], [5.942, 1.884, 21.452], [2.014, 1.884, 21.454], [5.962, 5.739, 21.572], [1.994, 5.74, 21.572], [5.944, 9.794, 21.545], [2.015, 9.793, 21.547], [0.047, 7.772, 22.401], [3.978, 7.758, 22.359], [0.047, 0.112, 22.777], [3.978, 0.103, 22.76], [0.049, 3.633, 22.786], [3.98, 3.649, 22.766], [0.048, 9.723, 23.781], [3.979, 9.714, 23.771], [0.048, 5.819, 23.798], [3.978, 5.824, 23.782], [5.942, 7.775, 24.837], [2.016, 7.775, 24.837], [5.94, 11.629, 24.944], [2.017, 11.629, 24.944], [5.942, 3.92, 24.953], [2.018, 3.92, 24.953]]}, "structure_relaxed_in_r2scan": {"lattice_angstrom": [[7.861, 0.0, 0.0], [0.0, 11.792, 0.0], [-1.913, 3.815, 41.827]], "species": ["Si", "Si", "Si", "Si", "Si", "Si", "Si", "Si", "Si", "Si", "Er", "Er", "Er", "Er", "Er", "Er", "P", "P", "P", "P", "P", "P", "Ga", "Ga", "Ga", "Ga", "Ga", "Ga", "As", "As", "As", "As", "As", "As", "Ga", "Ga", "Ga", "Ga", "Ga", "Ga", "P", "P", "P", "P", "P", "P", "Ga", "Ga", "Ga", "Ga", "Ga", "Ga", "As", "As", "As", "As", "As", "As", "Ga", "Ga", "Ga", "Ga", "Ga", "Ga", "P", "P", "P", "P", "P", "P", "Ga", "Ga", "Ga", "Ga", "Ga", "Ga", "As", "As", "As", "As", "As", "As", "Ga", "Ga", "Ga", "Ga", "Ga", "Ga", "P", "P", "P", "P", "P", "P", "Ga", "Ga", "Ga", "Ga", "Ga", "Ga", "As", "As", "As", "As", "As", "As", "Ga", "Ga", "Ga", "Ga", "Ga", "Ga", "P", "P", "P", "P", "P", "P", "Ga", "Er", "Ga", "Ga", "Ga", "Ga", "Ga", "As", "As", "As", "As", "As", "As", "Er", "Er", "Er", "Er", "Er", "Er", "Si", "Si", "P", "Si", "Si", "Si", "Si", "Si", "Si", "Si", "Si", "Er", "Er", "Er", "Er", "Er", "Er", "Si", "Si", "Si", "Si", "Si", "Si", "Si", "Si", "Si", "Si", "Er", "Er", "Er", "Er", "Er", "Er", "Si", "Si", "Si", "Si", "Si", "Si", "Si", "Si", "Si", "Si", "Er", "Er", "Er", "Er", "Er", "Er"], "cartesian_positions_angstrom": [[1.978, 9.802, -16.576], [5.909, 9.791, -16.4], [1.976, 2.076, -15.939], [1.976, 5.746, -15.953], [5.908, 5.667, -15.915], [5.906, 2.134, -15.917], [1.979, -0.121, -15.035], [5.91, -0.069, -14.99], [1.978, 7.935, -15.048], [5.91, 7.865, -15.0], [3.944, 9.797, -14.045], [0.017, 9.797, -14.046], [3.932, 5.9, -13.815], [0.019, 5.9, -13.815], [0.018, 1.931, -13.818], [3.931, 1.93, -13.818], [1.971, 3.918, -12.783], [5.9, 3.92, -12.801], [5.896, 11.756, -12.661], [1.966, 11.758, -12.687], [5.896, 7.877, -12.654], [1.966, 7.868, -12.666], [3.942, 3.926, -11.247], [-0.005, 3.925, -11.247], [0.013, 7.827, -11.169], [3.924, 11.832, -11.184], [0.007, 11.833, -11.184], [3.919, 7.828, -11.169], [-0.0, 5.861, -9.74], [3.927, 1.996, -9.736], [3.93, 5.862, -9.74], [0.002, 1.996, -9.736], [0.003, 9.833, -9.778], [3.925, 9.834, -9.777], [5.895, 5.888, -8.293], [1.965, 5.887, -8.293], [5.895, 1.973, -8.291], [1.965, 1.977, -8.287], [1.964, 9.831, -8.314], [5.895, 9.83, -8.32], [5.896, -0.002, -6.966], [5.895, 3.931, -6.949], [5.896, 7.866, -6.969], [1.965, 11.792, -6.963], [1.965, 3.933, -6.946], [1.965, 7.865, -6.967], [0.0, 0.0, -5.61], [0.0, 3.931, -5.61], [0.0, 7.862, -5.61], [3.93, 11.792, -5.61], [3.93, 3.931, -5.61], [3.93, 7.862, -5.61], [0.0, 1.965, -4.171], [0.0, 5.896, -4.171], [0.0, 9.827, -4.171], [3.93, 1.965, -4.171], [3.93, 5.896, -4.171], [3.93, 9.827, -4.171], [5.896, 1.965, -2.731], [5.896, 5.896, -2.731], [5.896, 9.827, -2.731], [1.965, 1.965, -2.731], [1.965, 5.896, -2.731], [1.965, 9.827, -2.731], [5.896, 0.0, -1.39], [5.896, 3.931, -1.39], [5.896, 7.862, -1.39], [1.965, 11.792, -1.39], [1.965, 3.931, -1.39], [1.965, 7.862, -1.39], [0.0, 0.0, -0.048], [0.0, 3.931, -0.048], [0.0, 7.862, -0.048], [3.93, 11.792, -0.048], [3.93, 3.931, -0.048], [3.93, 7.862, -0.048], [0.0, 1.965, 1.39], [0.0, 5.896, 1.39], [0.0, 9.827, 1.39], [3.93, 1.965, 1.39], [3.93, 5.896, 1.39], [3.93, 9.827, 1.39], [5.896, 1.965, 2.83], [5.896, 5.896, 2.83], [5.896, 9.827, 2.83], [1.965, 1.965, 2.83], [1.965, 5.896, 2.83], [1.965, 9.827, 2.83], [5.896, 0.0, 4.172], [5.896, 3.931, 4.172], [5.896, 7.862, 4.172], [1.965, 11.792, 4.172], [1.965, 3.931, 4.172], [1.965, 7.862, 4.172], [0.0, 0.0, 5.513], [0.0, 3.931, 5.513], [0.0, 7.862, 5.513], [3.93, 11.792, 5.513], [3.93, 3.931, 5.513], [3.93, 7.862, 5.513], [-0.006, 1.973, 6.998], [-0.038, 5.902, 6.93], [-0.024, 9.822, 6.936], [3.936, 1.966, 6.948], [3.941, 5.898, 6.946], [3.958, 9.817, 6.975], [1.925, 5.797, 8.321], [1.936, 9.901, 8.35], [5.906, 5.823, 8.426], [5.935, 9.832, 8.466], [2.004, 1.982, 8.427], [5.854, 1.99, 8.457], [1.991, 7.835, 9.595], [2.0, 0.006, 9.77], [5.874, 0.005, 9.794], [2.025, 3.945, 9.769], [5.784, 3.946, 9.839], [5.907, 7.771, 9.859], [3.904, 8.757, 10.679], [3.847, 5.518, 11.093], [-0.006, 3.88, 10.957], [0.014, 0.062, 11.066], [3.933, 11.217, 11.106], [1.226, 7.873, 11.792], [6.434, 7.687, 12.254], [0.048, 1.997, 12.513], [0.222, 5.734, 12.539], [-0.004, 9.87, 12.559], [3.546, 7.736, 13.008], [4.041, 3.809, 13.432], [3.967, 11.659, 13.553], [5.925, 1.816, 14.53], [2.043, 1.834, 14.531], [5.839, 9.651, 14.54], [2.074, 9.693, 14.559], [5.974, 5.773, 14.639], [2.067, 5.749, 14.703], [0.044, 11.634, 15.486], [0.072, 7.758, 15.559], [0.049, 3.92, 15.639], [4.012, 7.622, 15.789], [3.995, 3.87, 15.826], [3.995, 1.649, 16.737], [0.063, 1.799, 16.736], [3.992, 9.822, 16.784], [0.052, 9.686, 16.841], [0.059, 5.834, 16.857], [4.008, 5.734, 17.33], [5.979, 7.752, 17.928], [2.029, 7.743, 17.909], [6.001, 11.639, 17.968], [1.984, 11.634, 17.969], [6.045, 3.768, 17.932], [1.949, 3.77, 17.929], [0.06, 1.829, 19.09], [3.994, 1.916, 19.062], [0.068, 6.018, 19.218], [3.996, 7.401, 20.028], [0.067, 9.382, 19.251], [3.997, 9.618, 19.093], [0.065, 3.859, 20.235], [3.996, 4.094, 20.053], [0.064, 11.561, 20.205], [3.994, 11.656, 20.21], [5.963, 1.847, 21.251], [2.028, 1.848, 21.246], [5.96, 5.715, 21.352], [2.032, 5.715, 21.351], [5.914, 9.707, 21.313], [2.079, 9.705, 21.313], [0.066, 7.729, 22.169], [3.994, 7.718, 22.374], [0.067, 0.086, 22.551], [3.995, 0.089, 22.552], [0.067, 3.518, 22.594], [3.995, 3.625, 22.458], [0.066, 9.681, 23.507], [3.996, 9.716, 23.563], [0.067, 5.745, 23.528], [3.995, 5.718, 23.555], [5.98, 7.723, 24.62], [2.01, 7.724, 24.618], [5.956, 11.563, 24.665], [2.037, 11.564, 24.666], [5.938, 3.867, 24.669], [2.055, 3.867, 24.672]]}}, {"contact_face": "(11-21)", "contact_strains_percent": [5.8, -1.6], "area_angstrom2": 61.8, "formula": "As20Er20Ga36P20Si24", "electron_barrier_eV": 0.65, "hole_barrier_eV": 1.16, "interface_energy_J_per_m2": 0.32, "rough_electron_barriers_at_the_semiconductors_upper_and_lower_faces_from_the_field_in_its_middle_eV": [1.0, 0.3], "k_mesh": [4, 4, 1], "largest_force_eV_per_angstrom": 0.056, "relaxation_settled": true, "thickest_mixed_layer_angstrom": 1.7, "contact_atoms": 44, "contact_atoms_over_3.6_angstrom_from_the_semiconductors": 30, "structure_from_the_learned_potential": {"lattice_angstrom": [[7.861, 0.0, 0.0], [0.0, 7.861, 0.0], [0.734, 0.381, 41.648]], "species": ["Er", "Si", "Si", "Er", "Er", "Si", "Si", "Si", "Er", "Er", "Er", "Er", "P", "P", "P", "P", "Ga", "Ga", "Ga", "Ga", "As", "As", "As", "As", "Ga", "Ga", "Ga", "Ga", "P", "P", "P", "P", "Ga", "Ga", "Ga", "Ga", "As", "As", "As", "As", "Ga", "Ga", "Ga", "Ga", "P", "P", "P", "P", "Ga", "Ga", "Ga", "Ga", "As", "As", "As", "As", "Ga", "Ga", "Ga", "Ga", "P", "P", "P", "P", "Ga", "Ga", "Ga", "Ga", "As", "As", "As", "As", "Ga", "Ga", "Ga", "Ga", "P", "P", "P", "P", "Ga", "Ga", "Ga", "Ga", "Er", "As", "As", "As", "As", "Si", "Er", "Er", "Er", "Si", "Si", "Si", "Si", "Si", "Er", "Er", "Er", "Si", "Si", "Si", "Si", "Si", "Er", "Er", "Er", "Si", "Si", "Si", "Si", "Si", "Er", "Er", "Er", "Si", "Si", "Si"], "cartesian_positions_angstrom": [[2.623, 4.578, -16.798], [3.447, 7.508, -16.75], [5.558, 5.406, -16.744], [5.357, 2.228, -16.678], [0.262, 7.318, -16.663], [2.405, 1.706, -16.069], [7.617, 4.364, -16.038], [5.912, 0.036, -14.827], [0.122, 2.049, -14.08], [4.004, 5.959, -13.9], [3.886, 1.911, -13.539], [7.789, 5.869, -13.503], [2.01, 3.966, -12.816], [5.828, 3.917, -12.801], [1.954, 7.838, -12.779], [5.93, 0.021, -12.513], [7.854, 3.878, -11.249], [3.928, 3.969, -11.218], [0.124, 0.036, -11.14], [3.809, 7.821, -11.147], [0.009, 5.865, -9.787], [3.915, 1.981, -9.782], [0.019, 1.988, -9.743], [3.922, 5.876, -9.734], [5.885, 1.962, -8.312], [5.913, 5.894, -8.305], [1.95, 5.883, -8.287], [1.978, 1.98, -8.282], [5.897, -0.002, -6.985], [5.895, 3.926, -6.984], [1.962, 7.86, -6.981], [1.966, 3.931, -6.96], [0.0, 0.0, -5.61], [7.861, 3.931, -5.61], [3.93, 7.862, -5.61], [3.93, 3.931, -5.61], [0.0, 1.965, -4.171], [0.0, 5.896, -4.171], [3.93, 1.965, -4.171], [3.93, 5.896, -4.171], [5.896, 1.965, -2.731], [5.896, 5.896, -2.731], [1.965, 1.965, -2.731], [1.965, 5.896, -2.731], [5.896, 0.0, -1.39], [5.896, 3.931, -1.39], [1.965, 7.862, -1.39], [1.965, 3.931, -1.39], [0.0, 0.0, -0.048], [7.861, 3.931, -0.048], [3.93, 7.862, -0.048], [3.93, 3.931, -0.048], [0.0, 1.965, 1.39], [0.0, 5.896, 1.39], [3.93, 1.965, 1.39], [3.93, 5.896, 1.39], [5.896, 1.965, 2.83], [5.896, 5.896, 2.83], [1.965, 1.965, 2.83], [1.965, 5.896, 2.83], [5.896, 0.0, 4.172], [5.896, 3.931, 4.172], [1.965, 7.862, 4.172], [1.965, 3.931, 4.172], [0.0, 0.0, 5.513], [7.861, 3.931, 5.513], [3.93, 7.862, 5.513], [3.93, 3.931, 5.513], [-0.016, 1.976, 6.978], [0.069, 5.875, 6.92], [3.85, 1.985, 6.953], [3.942, 5.89, 6.978], [5.979, 5.825, 8.311], [5.819, 2.029, 8.329], [1.973, 5.937, 8.441], [1.928, 2.013, 8.477], [5.951, 7.847, 9.526], [2.052, 0.04, 9.8], [5.884, 3.914, 9.751], [1.941, 4.003, 9.888], [7.795, 0.23, 10.872], [7.774, 3.969, 11.186], [3.974, 3.994, 11.236], [4.914, 7.001, 11.411], [2.233, 6.913, 12.358], [4.194, 1.563, 12.426], [7.296, 6.116, 12.48], [0.175, 1.977, 12.773], [2.928, 4.627, 14.007], [5.95, 1.739, 14.084], [5.126, 6.742, 14.488], [0.059, 4.379, 14.724], [2.632, 1.704, 14.794], [5.048, 3.784, 15.056], [2.156, 6.683, 15.228], [0.51, 2.136, 16.659], [5.767, 5.227, 16.892], [3.686, 7.333, 16.996], [2.868, 4.459, 17.203], [5.482, 1.906, 17.262], [0.342, 7.081, 17.393], [7.721, 4.129, 17.735], [2.521, 1.459, 17.744], [5.926, 7.525, 19.149], [1.228, 4.942, 19.61], [3.332, 2.834, 19.606], [0.429, 2.043, 19.792], [5.777, 4.663, 19.887], [3.057, 7.395, 19.915], [5.311, 1.674, 20.284], [0.069, 6.917, 20.324], [3.466, 5.076, 21.685], [6.639, 2.522, 22.16], [0.914, 0.4, 22.181], [5.867, 7.476, 22.428], [3.37, 2.211, 22.524], [0.599, 4.976, 22.537], [2.925, 7.099, 22.876], [5.492, 4.533, 22.866], [1.14, 2.75, 24.432]]}, "structure_relaxed_in_r2scan": {"lattice_angstrom": [[7.861, 0.0, 0.0], [0.0, 7.861, 0.0], [0.806, 0.501, 41.428]], "species": ["Er", "Si", "Si", "Er", "Er", "Si", "Si", "Si", "Er", "Er", "Er", "Er", "P", "P", "P", "P", "Ga", "Ga", "Ga", "Ga", "As", "As", "As", "As", "Ga", "Ga", "Ga", "Ga", "P", "P", "P", "P", "Ga", "Ga", "Ga", "Ga", "As", "As", "As", "As", "Ga", "Ga", "Ga", "Ga", "P", "P", "P", "P", "Ga", "Ga", "Ga", "Ga", "As", "As", "As", "As", "Ga", "Ga", "Ga", "Ga", "P", "P", "P", "P", "Ga", "Ga", "Ga", "Ga", "As", "As", "As", "As", "Ga", "Ga", "Ga", "Ga", "P", "P", "P", "P", "Ga", "Ga", "Ga", "Ga", "Er", "As", "As", "As", "As", "Si", "Er", "Er", "Er", "Si", "Si", "Si", "Si", "Si", "Er", "Er", "Er", "Si", "Si", "Si", "Si", "Si", "Er", "Er", "Er", "Si", "Si", "Si", "Si", "Si", "Er", "Er", "Er", "Si", "Si", "Si"], "cartesian_positions_angstrom": [[2.607, 4.498, -16.782], [3.291, 7.448, -16.707], [5.573, 5.219, -16.713], [5.364, 2.179, -16.622], [0.221, 7.253, -16.593], [2.401, 1.654, -15.987], [7.625, 4.298, -15.945], [6.006, 0.129, -14.74], [0.205, 2.062, -14.088], [4.105, 5.929, -14.05], [3.919, 1.913, -13.547], [7.852, 5.835, -13.506], [2.089, 4.008, -12.896], [5.82, 3.906, -12.87], [1.948, 7.852, -12.715], [5.892, -0.086, -12.483], [7.846, 3.916, -11.287], [3.956, 4.01, -11.268], [0.094, 0.048, -11.135], [3.784, 7.801, -11.132], [0.015, 5.884, -9.766], [3.915, 2.004, -9.809], [0.012, 2.023, -9.755], [3.92, 5.868, -9.708], [5.877, 1.975, -8.334], [5.919, 5.904, -8.302], [1.947, 5.888, -8.278], [1.981, 1.995, -8.309], [5.895, 0.012, -6.973], [5.895, 3.93, -6.969], [1.964, 7.876, -6.97], [1.966, 3.932, -6.943], [0.0, 0.0, -5.61], [7.861, 3.931, -5.61], [3.93, 7.862, -5.61], [3.93, 3.931, -5.61], [0.0, 1.965, -4.171], [0.0, 5.896, -4.171], [3.93, 1.965, -4.171], [3.93, 5.896, -4.171], [5.896, 1.965, -2.731], [5.896, 5.896, -2.731], [1.965, 1.965, -2.731], [1.965, 5.896, -2.731], [5.896, 0.0, -1.39], [5.896, 3.931, -1.39], [1.965, 7.862, -1.39], [1.965, 3.931, -1.39], [0.0, 0.0, -0.048], [7.861, 3.931, -0.048], [3.93, 7.862, -0.048], [3.93, 3.931, -0.048], [0.0, 1.965, 1.39], [0.0, 5.896, 1.39], [3.93, 1.965, 1.39], [3.93, 5.896, 1.39], [5.896, 1.965, 2.83], [5.896, 5.896, 2.83], [1.965, 1.965, 2.83], [1.965, 5.896, 2.83], [5.896, 0.0, 4.172], [5.896, 3.931, 4.172], [1.965, 7.862, 4.172], [1.965, 3.931, 4.172], [0.0, 0.0, 5.513], [7.861, 3.931, 5.513], [3.93, 7.862, 5.513], [3.93, 3.931, 5.513], [-0.02, 1.964, 6.973], [0.058, 5.882, 6.926], [3.855, 1.976, 6.958], [3.938, 5.894, 6.981], [5.974, 5.822, 8.35], [5.822, 2.006, 8.364], [1.962, 5.926, 8.463], [1.922, 2.003, 8.491], [5.954, 7.841, 9.594], [2.07, 0.025, 9.823], [5.856, 3.903, 9.763], [1.923, 3.982, 9.866], [7.825, 0.211, 10.921], [7.759, 3.96, 11.187], [3.935, 4.058, 11.282], [4.896, 6.981, 11.491], [2.244, 6.854, 12.385], [4.206, 1.566, 12.493], [7.293, 6.102, 12.51], [0.212, 1.991, 12.782], [2.925, 4.652, 14.077], [5.987, 1.698, 14.134], [5.095, 6.702, 14.527], [0.043, 4.387, 14.759], [2.596, 1.682, 14.803], [5.057, 3.756, 15.05], [2.073, 6.725, 15.204], [0.487, 2.144, 16.631], [5.769, 5.247, 16.888], [3.622, 7.378, 16.943], [2.846, 4.463, 17.141], [5.455, 1.904, 17.231], [0.376, 7.1, 17.395], [7.733, 4.155, 17.702], [2.521, 1.504, 17.7], [5.923, 7.52, 19.072], [1.215, 4.967, 19.56], [3.346, 2.842, 19.535], [0.426, 2.057, 19.686], [5.819, 4.664, 19.852], [3.052, 7.449, 19.865], [5.314, 1.675, 20.203], [0.076, 6.95, 20.251], [3.512, 5.136, 21.591], [6.617, 2.537, 22.035], [0.918, 0.42, 22.072], [5.838, 7.464, 22.294], [3.456, 2.249, 22.423], [0.623, 5.056, 22.443], [2.916, 7.136, 22.761], [5.529, 4.554, 22.736], [1.219, 2.827, 24.271]]}}], "notes_on_the_results": {"notes": ["in cells 1, 2 and 3 the two interfaces together are rich in the semiconductor's anions, as the search could choose among a face's endings and add atoms; a real contact with fewer to draw on could have another barrier", "in all of its cells the two crystals have mixed, so the interface isn't abrupt: the barrier there is that of the mixed layer found, and not of the contact's own crystal and face, and the interface energy includes the heat of that reaction, as far as this thin cell and short search let it go", "the search could add or remove atoms at the chemical potentials given, as if from a reservoir, and the interface energy includes what that gained; had the two crystals been their only source, with pure elements left over or the alloy's proportions shifted, the same cells would give 0.90 J/m², or less if those elements reacted in turn", "along (001) this ordered alloy is a stack of pure planes, and the search tried only three of each face's four endings, so which parent compound's layer meets the contact, and a surplus of up to a plane, may come from that limit or from only a slight preference"]}, "run_times": ["structure search with the learned potential PET-MAD, 3 runs (120 to 186 atoms): 388 to 784 s each on 16 vCPUs (AMD EPYC).", "r²SCAN relaxation in our DFT code, 3 runs (120 to 186 atoms): 125 to 574 s each on 16 vCPUs (AMD EPYC, Intel Xeon).", "r²SCAN single point in our DFT code (182 atoms): 295 s on 60 vCPUs (AMD EPYC).", "r²SCAN single point in our DFT code (186 atoms): 184 s on 60 vCPUs (AMD EPYC).", "r²SCAN single point in our DFT code (120 atoms): 183 s on 16 vCPUs (AMD EPYC)."]}